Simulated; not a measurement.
{"formula": "TiF4", "space_group": "P-1", "property": "relaxed structure and formation energy", "method": {"name": "r²SCAN+rVV10", "program": "dft", "known_error": "On crystals of molecules or chains in our tests, it missed measured formation enthalpies by 0.07 eV per atom and volumes by 3% on average; but in 131 F-rich crystals, r²SCAN+rVV10, mostly without a U, made every volume smaller than the measured one, by 6% on average. Its competing phases and elements may have used one too. Put on one zero, their energies agreed within 0.13 meV per atom in nine of ten, but about one magnetic run in fifty ended in another state."}, "notes": ["A learned potential took the relaxation's first steps, and DFT finished it. No distortion of lower symmetry was looked for, except any that an order of spins or orbitals brings, so the crystal may be unstable against one.", "The hull is built from a list of measured and predicted phases of these elements, in the same method. Most of those were relaxed by a learned potential and then loosely by DFT, which in a few left the potential's cell as it was.", "In our tests the cohesive energies of 22 transition metals missed by 0.4 eV per atom on average, and a compound carries its elements' errors in proportion.", "A label such as F1 counts that element's sites, in the structure's order.", "The gap of a halide in r²SCAN+rVV10 is typically 25 to 35% too narrow, by our tests."], "caution": "Some of these results are doubtful; see the notes after them.", "structure": {"cell": {"a": 4.853, "b": 5.368, "c": 5.739, "alpha": 105.66, "beta": 90.09, "gamma": 115.89}, "sites": [["Ti", "2i", 0.2471, 0.493, 0.3168], ["F", "2i", 0.171, 0.7188, 0.6539], ["F", "2i", 0.218, 0.7438, 0.192], ["F", "2i", 0.2835, 0.2518, 0.0626], ["F", "2i", 0.3303, 0.2854, 0.5469]], "relaxed_in": "r²SCAN+rVV10", "before_relaxation": {"source": "a calculated one from the Alexandria database", "space_group": "P-1", "cell": {"a": 4.988, "b": 5.672, "c": 6.078, "alpha": 110.41, "beta": 90.16, "gamma": 108.21}, "sites": [["Ti", "2i", 0.2462, 0.4895, 0.3256], ["F", "2i", 0.1353, 0.7045, 0.6584], ["F", "2i", 0.1907, 0.7209, 0.2143], ["F", "2i", 0.3032, 0.2554, 0.068], ["F", "2i", 0.3674, 0.3041, 0.5371]]}}, "values": {"formation_energy_eV_per_atom": -3.625, "energy_above_hull_meV_per_atom": 31, "cohesive_energy_eV_per_atom": 5.32, "band_gap_eV": 5.7, "gap_is_direct": false, "least_direct_gap_eV": 5.73, "density_g_per_cm3": 3.21, "volume_Å3_per_atom": 12.83, "magnetic_order": "none", "dimensions_of_bonding": 1, "is_polar": false, "nearest_neighbours_Å": {"Ti–F": 1.74}, "neighbours": {"Ti": "6 F at 1.74 to 2.12 Å [TiF₆ octahedron, uneven bonds, angles 73 to 102°]", "F1": "2 Ti at 1.88 and 2.12 Å (107° apart)", "F2": "1 Ti at 1.74 Å", "F3": "1 Ti at 1.74 Å", "F4": "2 Ti at 1.90 and 2.08 Å (107° apart)"}, "shortest_distances_of_other_pairs_Å": {"Ti–Ti": 3.19}, "lowest_mixture_of_other_formulas": [{"formula": "TiF3", "space_group": "C2/c", "share_of_atoms": 0.533, "formation_energy_eV_per_atom": -3.669, "structure_is_from": "the Materials Project"}, {"formula": "TiF6", "space_group": "C2/c", "share_of_atoms": 0.467, "formation_energy_eV_per_atom": -2.508, "structure_is_from": "the Materials Project"}], "energy_above_that_mixture_meV_per_atom": -498}, "measured": ["Measured on TiF4 (Pnma): cohesive energy 5.06 eV per atom (heats of formation).", "Measured on TiF4 (Pnma): density 2.798 g/cm³ (293.7 K).", "Measured on TiF4 (Pnma): density 2.79 g/cm³.", "Measured on TiF4 (Pnma): formation enthalpy -1650.1 kJ/mol (298 K).", "Measured on TiF4 (amorphous): formation enthalpy -1649 kJ/mol.", "Measured on TiF4 (Pnma): formation enthalpy -1649 kJ/mol (298 K, fluorine bomb calorimetry)."], "notes_on_the_results": {"notes": ["Through its 6 F, Ti shares edges with 2 Ti.", "The strongest bonds, judged by their lengths, form chains, and the shortest contact between those is F–F at 2.80 Å.", "The formation energy is relative to ω-Ti (lower in r²SCAN+rVV10 than its usual form) and F₂ molecules.", "The crystal lies 31 meV per atom above another structure of this formula, one from our own calculations in space group P-42_1m. That structure has a formation energy of −3.656 eV per atom and 12.2 Å³ per atom, and is listed with 10 atoms in its primitive cell. On its own mesh of k-points, that structure's gap is 5.2 eV in r²SCAN+rVV10.", "Another structure of this formula, one from the Materials Project in space group Pnma, lies 22 meV per atom below the crystal.", "No moments survive from a start with parallel spins.", "The band gap is indirect, from a point near k = (0.29, −0.6, 0.02) to a point near k = (0.24, 0.28, −0.32). The least direct gap lies at a point near k = (0.18, 0.4, 0.01). Here k is in the reciprocal axes of the conventional cell."]}, "run_times": {"relaxation_and_ground_state": ["The learned potential PET-MAD, first guess at the structure, which DFT may not use (10 atoms): 20 s on 4 vCPUs (Intel Xeon).", "r²SCAN+rVV10 single point (10 atoms, 72 k-points, spin-polarised): 12 s on 4 vCPUs (AMD EPYC).", "r²SCAN+rVV10 relaxation, 3 runs (10 atoms): from 8 s (72 k-points, 9 steps) to 8 s (336 k-points, 2 steps) on 16 vCPUs (AMD EPYC), summing to 24 s.", "r²SCAN+rVV10 single point with band energies (10 atoms, 80 k-points, bands at 260 k-points): 9 s on 16 vCPUs (AMD EPYC).", "r²SCAN+rVV10 single point with band energies (10 atoms, 80 k-points, bands at 38 k-points): 13 s on 4 vCPUs (AMD EPYC).", "Together these used 12 vCPU-minutes."]}}